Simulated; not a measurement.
{"material": "amorphous Ti₀.₈Ba₀.₂O₁.₈ on GaN", "family": "amorphous insulators on GaN and silicon carbide", "design": {"channel": "GaN", "host": "Ti", "guest": "Ba", "share": 0.2, "nitrogen": 0}, "what": "one periodic stack of amorphous Ti₀.₈Ba₀.₂O₁.₈ and GaN(0001), with two interfaces", "formula": "Ba8Ga120Ti32H18N120O81", "method": "Quenched from the melt with the learned potential PET-MAD, and partly relaxed in r²SCAN with the channel's inner planes held. The barriers use this stack's line-up, HSE06 edges for the channel, and dielectric-dependent PBE0 edges for the vibrating glass. The channel is two mirrored halves, whose backs are capped with hydrogen and face each other across a gap.", "check_against_measurements": {"summary": "Barriers for holes were compared with 18 photoemission values from three groups, mostly of simple oxides on GaN. A change of insulator within one group's values was 0.63 eV off, against 1.03 eV for predicting no change, but among the metal oxides alone it was hardly better than predicting no change. Barriers for electrons failed the same check (1.6 eV off, no better than no change), and oxynitrides, the interface's own dipole and the other properties are unchecked.", "properties": {"barrier for holes": {"bar": "missed, with an error in a change of 0.63 eV, where 0.5 was allowed and predicting no change gives 1.03", "least_change_taken_as_resolved": "0.65 eV"}}, "failed": {"barrier for electrons": "an error in a change of 1.63 eV, against a bar of 0.50 and 1.60 for predicting no change"}}, "known_limit": "Against 12 measured cases on GaN and SiC, ten of this method's conduction edges were within about 0.8 eV, as often high as low. MgO's was about 3 eV too low, and that of an oxide of Al and Ti 1.5 eV too high. So a change in the barrier for electrons between insulators was no better than predicting none.", "caveats": ["By our own rule, a cell is partly crystallised if its cations' strongest Bragg peak is over half a perfect crystal's. Glassy ones have 0.15 to 0.4 of it, and some lie between.", "The hybrid's gaps of these glasses can miss those of real films by about 2 eV either way. Silica's is 9.9 eV against a measured 8.9 (Afanas'ev and Stesmans, 2000), and MgO's barriers on GaN are 2.3 eV for holes and 0.1 for electrons, against a measured 1.2 and 2.8 (Supardan and colleagues, 2019)."], "against_photoemission": "This very pair wasn't compared. In the check's TiO₂ on GaN, the insulator's conduction edge over the channel's valence edge is 0.53 eV above one group's measured value, and the barrier for holes is 0.34 eV above one group's measured value. This design may miss by another amount.", "quench_ps": 13.8, "partly_crystallised": false, "strongest_bragg_peak_of_the_cations": 0.241, "barriers_ev": {"electrons": 0.653, "holes": 1.226}, "r2scan_gap_at_one_k_point_ev": 1.763, "largest_force_left_ev_angstrom": 0.079, "structure_from_learned_potential": {"lattice_angstrom": [[9.567, 5.524, 0.0], [-9.567, 5.524, 0.0], [0.0, 0.0, 48.138]], "sites_fractional": [["Ga", 0.0046, 0.5019, 0.5804], ["Ga", 0.1669, 0.8334, 0.5845], ["Ga", 0.0014, 0.0023, 0.5835], ["Ga", 0.169, 0.3368, 0.5806], ["Ga", 0.3362, 0.6675, 0.579], ["Ga", 0.3336, 0.169, 0.5842], ["Ga", 0.5036, 0.5028, 0.5831], ["Ga", 0.6674, 0.8325, 0.5826], ["Ga", 0.499, 0.9994, 0.5828], ["Ga", 0.6721, 0.3326, 0.5837], ["Ga", 0.8376, 0.6663, 0.5837], ["Ga", 0.8354, 0.1662, 0.5841], ["N", 0.1686, 0.67, 0.5685], ["N", 0.3314, 0.0018, 0.5704], ["N", 0.1686, 0.1685, 0.5692], ["N", 0.3374, 0.5008, 0.5683], ["N", 0.503, 0.8358, 0.5685], ["N", 0.5038, 0.3336, 0.5711], ["N", 0.6723, 0.6671, 0.5696], ["N", 0.8342, 0.0003, 0.5702], ["N", 0.6669, 0.1642, 0.5701], ["N", 0.8353, 0.4996, 0.5692], ["N", 0.0026, 0.8359, 0.5705], ["N", 0.0006, 0.3327, 0.5686], ["Ga", 0.1665, 0.6677, 0.5283], ["Ga", 0.3326, 0.0002, 0.5296], ["Ga", 0.1671, 0.1664, 0.5289], ["Ga", 0.3342, 0.4997, 0.5281], ["Ga", 0.5012, 0.8346, 0.5284], ["Ga", 0.5005, 0.3331, 0.5298], ["Ga", 0.6678, 0.6667, 0.5292], ["Ga", 0.8336, 0.0003, 0.5294], ["Ga", 0.6669, 0.1664, 0.5294], ["Ga", 0.8329, 0.4999, 0.5289], ["Ga", 0.0005, 0.8337, 0.5296], ["Ga", 0.9996, 0.3326, 0.5285], ["N", 0.0, 0.5, 0.5156], ["N", 0.1667, 0.8333, 0.5156], ["N", 0.0, 0.0, 0.5156], ["N", 0.1667, 0.3333, 0.5156], ["N", 0.3333, 0.6667, 0.5156], ["N", 0.3333, 0.1667, 0.5156], ["N", 0.5, 0.5, 0.5156], ["N", 0.6667, 0.8333, 0.5156], ["N", 0.5, 0.0, 0.5156], ["N", 0.6667, 0.3333, 0.5156], ["N", 0.8333, 0.6667, 0.5156], ["N", 0.8333, 0.1667, 0.5156], ["Ga", 0.0, 0.5, 0.475], ["Ga", 0.1667, 0.8333, 0.475], ["Ga", 0.0, 0.0, 0.475], ["Ga", 0.1667, 0.3333, 0.475], ["Ga", 0.3333, 0.6667, 0.475], ["Ga", 0.3333, 0.1667, 0.475], ["Ga", 0.5, 0.5, 0.475], ["Ga", 0.6667, 0.8333, 0.475], ["Ga", 0.5, 0.0, 0.475], ["Ga", 0.6667, 0.3333, 0.475], ["Ga", 0.8333, 0.6667, 0.475], ["Ga", 0.8333, 0.1667, 0.475], ["N", 0.1667, 0.6667, 0.4617], ["N", 0.3333, 1.0, 0.4617], ["N", 0.1667, 0.1667, 0.4617], ["N", 0.3333, 0.5, 0.4617], ["N", 0.5, 0.8333, 0.4617], ["N", 0.5, 0.3333, 0.4617], ["N", 0.6667, 0.6667, 0.4617], ["N", 0.8333, 1.0, 0.4617], ["N", 0.6667, 0.1667, 0.4617], ["N", 0.8333, 0.5, 0.4617], ["N", 0.0, 0.8333, 0.4617], ["N", 1.0, 0.3333, 0.4617], ["Ga", 0.1667, 0.6667, 0.421], ["Ga", 0.3333, 1.0, 0.421], ["Ga", 0.1667, 0.1667, 0.421], ["Ga", 0.3333, 0.5, 0.421], ["Ga", 0.5, 0.8333, 0.421], ["Ga", 0.5, 0.3333, 0.421], ["Ga", 0.6667, 0.6667, 0.421], ["Ga", 0.8333, 1.0, 0.421], ["Ga", 0.6667, 0.1667, 0.421], ["Ga", 0.8333, 0.5, 0.421], ["Ga", 0.0, 0.8333, 0.421], ["Ga", 1.0, 0.3333, 0.421], ["N", 0.0, 0.5, 0.4077], ["N", 0.1667, 0.8333, 0.4077], ["N", 0.0, 0.0, 0.4077], ["N", 0.1667, 0.3333, 0.4077], ["N", 0.3333, 0.6667, 0.4077], ["N", 0.3333, 0.1667, 0.4077], ["N", 0.5, 0.5, 0.4077], ["N", 0.6667, 0.8333, 0.4077], ["N", 0.5, 0.0, 0.4077], ["N", 0.6667, 0.3333, 0.4077], ["N", 0.8333, 0.6667, 0.4077], ["N", 0.8333, 0.1667, 0.4077], ["Ga", 0.0, 0.5, 0.367], ["Ga", 0.1667, 0.8333, 0.367], ["Ga", 0.0, 0.0, 0.367], ["Ga", 0.1667, 0.3333, 0.367], ["Ga", 0.3333, 0.6667, 0.367], ["Ga", 0.3333, 0.1667, 0.367], ["Ga", 0.5, 0.5, 0.367], ["Ga", 0.6667, 0.8333, 0.367], ["Ga", 0.5, 0.0, 0.367], ["Ga", 0.6667, 0.3333, 0.367], ["Ga", 0.8333, 0.6667, 0.367], ["Ga", 0.8333, 0.1667, 0.367], ["N", 0.1667, 0.6667, 0.3537], ["N", 0.3333, 1.0, 0.3537], ["N", 0.1667, 0.1667, 0.3537], ["N", 0.3333, 0.5, 0.3537], ["N", 0.5, 0.8333, 0.3537], ["N", 0.5, 0.3333, 0.3537], ["N", 0.6667, 0.6667, 0.3537], ["N", 0.8333, 1.0, 0.3537], ["N", 0.6667, 0.1667, 0.3537], ["N", 0.8333, 0.5, 0.3537], ["N", 0.0, 0.8333, 0.3537], ["N", 1.0, 0.3333, 0.3537], ["H", 0.3333, 1.0, 0.3326], ["H", 0.1667, 0.1667, 0.3326], ["H", 0.3333, 0.5, 0.3326], ["H", 0.5, 0.8333, 0.3326], ["H", 0.6667, 0.6667, 0.3326], ["H", 0.6667, 0.1667, 0.3326], ["H", 0.8333, 0.5, 0.3326], ["H", 0.0, 0.8333, 0.3326], ["H", 1.0, 0.3333, 0.3326], ["Ga", 0.9994, 0.5008, 0.002], ["Ga", 0.1655, 0.8382, 0.9998], ["Ga", 0.9977, 0.0013, 0.9994], ["Ga", 0.1654, 0.3357, 0.9987], ["Ga", 0.3346, 0.6684, 0.0001], ["Ga", 0.3298, 0.1689, 0.9986], ["Ga", 0.4976, 0.4979, 0.0005], ["Ga", 0.6662, 0.8372, 0.0008], ["Ga", 0.4967, 0.9998, 0.0003], ["Ga", 0.666, 0.3378, 0.9988], ["Ga", 0.8335, 0.6684, 0.0011], ["Ga", 0.8349, 0.1688, 0.0006], ["N", 0.1675, 0.6701, 0.0123], ["N", 0.332, 0.002, 0.0134], ["N", 0.1609, 0.1686, 0.0128], ["N", 0.331, 0.5002, 0.0134], ["N", 0.4988, 0.8342, 0.014], ["N", 0.5004, 0.3339, 0.0133], ["N", 0.6649, 0.6681, 0.0125], ["N", 0.8327, 0.0018, 0.0139], ["N", 0.6662, 0.1693, 0.0118], ["N", 0.8325, 0.5012, 0.0141], ["N", 0.9985, 0.8364, 0.0139], ["N", 0.0004, 0.3351, 0.0139], ["Ga", 0.1673, 0.6678, 0.0536], ["Ga", 0.3331, 0.0006, 0.0536], ["Ga", 0.1659, 0.167, 0.0533], ["Ga", 0.3326, 0.4996, 0.0537], ["Ga", 0.4999, 0.8335, 0.0541], ["Ga", 0.5, 0.3329, 0.0536], ["Ga", 0.6663, 0.6668, 0.0537], ["Ga", 0.8339, 0.0003, 0.054], ["Ga", 0.6667, 0.1674, 0.0533], ["Ga", 0.8327, 0.4997, 0.0542], ["Ga", 0.0001, 0.8342, 0.054], ["Ga", 0.0007, 0.3332, 0.0541], ["N", 0.0, 0.5, 0.0672], ["N", 0.1667, 0.8333, 0.0672], ["N", 0.0, 0.0, 0.0672], ["N", 0.1667, 0.3333, 0.0672], ["N", 0.3333, 0.6667, 0.0672], ["N", 0.3333, 0.1667, 0.0672], ["N", 0.5, 0.5, 0.0672], ["N", 0.6667, 0.8333, 0.0672], ["N", 0.5, 0.0, 0.0672], ["N", 0.6667, 0.3333, 0.0672], ["N", 0.8333, 0.6667, 0.0672], ["N", 0.8333, 0.1667, 0.0672], ["Ga", 0.0, 0.5, 0.1079], ["Ga", 0.1667, 0.8333, 0.1079], ["Ga", 0.0, 0.0, 0.1079], ["Ga", 0.1667, 0.3333, 0.1079], ["Ga", 0.3333, 0.6667, 0.1079], ["Ga", 0.3333, 0.1667, 0.1079], ["Ga", 0.5, 0.5, 0.1079], ["Ga", 0.6667, 0.8333, 0.1079], ["Ga", 0.5, 0.0, 0.1079], ["Ga", 0.6667, 0.3333, 0.1079], ["Ga", 0.8333, 0.6667, 0.1079], ["Ga", 0.8333, 0.1667, 0.1079], ["N", 0.1667, 0.6667, 0.1212], ["N", 0.3333, 1.0, 0.1212], ["N", 0.1667, 0.1667, 0.1212], ["N", 0.3333, 0.5, 0.1212], ["N", 0.5, 0.8333, 0.1212], ["N", 0.5, 0.3333, 0.1212], ["N", 0.6667, 0.6667, 0.1212], ["N", 0.8333, 1.0, 0.1212], ["N", 0.6667, 0.1667, 0.1212], ["N", 0.8333, 0.5, 0.1212], ["N", 0.0, 0.8333, 0.1212], ["N", 1.0, 0.3333, 0.1212], ["Ga", 0.1667, 0.6667, 0.1619], ["Ga", 0.3333, 1.0, 0.1619], ["Ga", 0.1667, 0.1667, 0.1619], ["Ga", 0.3333, 0.5, 0.1619], ["Ga", 0.5, 0.8333, 0.1619], ["Ga", 0.5, 0.3333, 0.1619], ["Ga", 0.6667, 0.6667, 0.1619], ["Ga", 0.8333, 1.0, 0.1619], ["Ga", 0.6667, 0.1667, 0.1619], ["Ga", 0.8333, 0.5, 0.1619], ["Ga", 0.0, 0.8333, 0.1619], ["Ga", 1.0, 0.3333, 0.1619], ["N", 0.0, 0.5, 0.1752], ["N", 0.1667, 0.8333, 0.1752], ["N", 0.0, 0.0, 0.1752], ["N", 0.1667, 0.3333, 0.1752], ["N", 0.3333, 0.6667, 0.1752], ["N", 0.3333, 0.1667, 0.1752], ["N", 0.5, 0.5, 0.1752], ["N", 0.6667, 0.8333, 0.1752], ["N", 0.5, 0.0, 0.1752], ["N", 0.6667, 0.3333, 0.1752], ["N", 0.8333, 0.6667, 0.1752], ["N", 0.8333, 0.1667, 0.1752], ["Ga", 0.0, 0.5, 0.2158], ["Ga", 0.1667, 0.8333, 0.2158], ["Ga", 0.0, 0.0, 0.2158], ["Ga", 0.1667, 0.3333, 0.2158], ["Ga", 0.3333, 0.6667, 0.2158], ["Ga", 0.3333, 0.1667, 0.2158], ["Ga", 0.5, 0.5, 0.2158], ["Ga", 0.6667, 0.8333, 0.2158], ["Ga", 0.5, 0.0, 0.2158], ["Ga", 0.6667, 0.3333, 0.2158], ["Ga", 0.8333, 0.6667, 0.2158], ["Ga", 0.8333, 0.1667, 0.2158], ["N", 0.1667, 0.6667, 0.2291], ["N", 0.3333, 1.0, 0.2291], ["N", 0.1667, 0.1667, 0.2291], ["N", 0.3333, 0.5, 0.2291], ["N", 0.5, 0.8333, 0.2291], ["N", 0.5, 0.3333, 0.2291], ["N", 0.6667, 0.6667, 0.2291], ["N", 0.8333, 1.0, 0.2291], ["N", 0.6667, 0.1667, 0.2291], ["N", 0.8333, 0.5, 0.2291], ["N", 0.0, 0.8333, 0.2291], ["N", 1.0, 0.3333, 0.2291], ["H", 0.3333, 1.0, 0.2503], ["H", 0.1667, 0.1667, 0.2503], ["H", 0.3333, 0.5, 0.2503], ["H", 0.5, 0.8333, 0.2503], ["H", 0.6667, 0.6667, 0.2503], ["H", 0.6667, 0.1667, 0.2503], ["H", 0.8333, 0.5, 0.2503], ["H", 0.0, 0.8333, 0.2503], ["H", 1.0, 0.3333, 0.2503], ["O", 0.3122, 0.1743, 0.9626], ["Ti", 0.6556, 0.703, 0.8982], ["O", 0.651, 0.8424, 0.8102], ["O", 0.2088, 0.5019, 0.7071], ["O", 0.1762, 0.2138, 0.6747], ["O", 0.8166, 0.8583, 0.9143], ["O", 0.63, 0.3845, 0.768], ["O", 0.8101, 0.2858, 0.8687], ["O", 0.9195, 0.1683, 0.9127], ["O", 0.3635, 0.2641, 0.7988], ["O", 0.5074, 0.5199, 0.621], ["O", 0.6844, 0.1482, 0.8173], ["Ti", 0.8473, 0.5037, 0.9439], ["Ti", 0.3814, 0.8559, 0.8752], ["Ti", 0.4863, 0.7283, 0.8343], ["O", 0.0965, 0.3752, 0.8625], ["O", 0.8723, 0.1748, 0.9624], ["O", 0.479, 0.9716, 0.9623], ["Ba", 0.0153, 0.5762, 0.7146], ["Ti", 0.9865, 0.4363, 0.883], ["O", 0.8765, 0.661, 0.6209], ["Ti", 0.0481, 0.7728, 0.885], ["O", 0.4559, 0.5207, 0.7686], ["Ti", 0.3544, 0.6887, 0.6923], ["O", 0.6699, 0.8758, 0.9628], ["O", 0.1401, 0.8486, 0.9621], ["Ti", 0.5948, 0.3663, 0.7286], ["Ti", 0.8077, 0.1543, 0.7409], ["Ba", 0.128, 0.2646, 0.7891], ["O", 0.5304, 0.1943, 0.7101], ["Ti", 0.8649, 0.3502, 0.6376], ["O", 0.4622, 0.874, 0.8384], ["Ti", 0.5115, 0.4221, 0.79], ["O", 0.3164, 0.4039, 0.9098], ["O", 0.6587, 0.9799, 0.9183], ["O", 0.739, 0.5089, 0.7087], ["O", 0.3691, 0.4212, 0.8567], ["O", 0.1637, 0.3767, 0.9599], ["O", 0.9208, 0.594, 0.7664], ["Ti", 0.5366, 0.6714, 0.6428], ["O", 0.7052, 0.3369, 0.6218], ["O", 0.1765, 0.3453, 0.6195], ["O", 0.9471, 0.6691, 0.9173], ["O", 0.5099, 0.6761, 0.9199], ["Ba", 0.5308, 0.3595, 0.6586], ["O", 0.6436, 0.5358, 0.8913], ["O", 0.3428, 0.8337, 0.7088], ["O", 0.6451, 0.8093, 0.62], ["O", 0.8096, 0.7924, 0.7199], ["O", 0.8825, 0.4827, 0.6642], ["Ti", 0.9942, 0.6603, 0.6457], ["Ba", 0.925, 0.716, 0.8151], ["O", 0.8716, 0.386, 0.9173], ["Ti", 0.1135, 0.3013, 0.6993], ["O", 0.4691, 0.7978, 0.6629], ["O", 0.9462, 0.062, 0.8204], ["Ti", 0.0012, 0.8347, 0.9417], ["Ti", 0.5514, 0.4777, 0.8562], ["O", 0.6088, 0.541, 0.8198], ["O", 0.1673, 0.8021, 0.6233], ["O", 0.3296, 0.6627, 0.6177], ["Ti", 0.2663, 0.4764, 0.8798], ["Ti", 0.4715, 0.0128, 0.7243], ["O", 0.8515, 0.1955, 0.6217], ["Ti", 0.1859, 0.4934, 0.6453], ["O", 0.3457, 0.6648, 0.8698], ["Ti", 0.3398, 0.8107, 0.6374], ["O", 0.6899, 0.374, 0.9605], ["Ti", 0.7177, 0.0963, 0.8865], ["Ba", 0.0229, 0.0759, 0.874], ["O", 0.4702, 0.485, 0.9625], ["Ti", 0.8188, 0.9972, 0.9394], ["Ti", 0.4904, 0.8425, 0.9411], ["O", 0.9683, 0.7429, 0.6768], ["O", 0.5972, 0.6956, 0.8618], ["Ti", 0.3445, 0.4962, 0.7363], ["O", 0.1047, 0.9312, 0.91], ["O", 0.4669, 0.4083, 0.7212], ["O", 0.0224, 0.0339, 0.6214], ["O", 0.2016, 0.3099, 0.7342], ["O", 0.4574, 0.9682, 0.6202], ["O", 0.025, 0.4407, 0.7909], ["O", 0.3456, 0.5316, 0.662], ["Ti", 0.9949, 0.3337, 0.9387], ["O", 0.4679, 0.6616, 0.716], ["O", 0.1828, 0.7564, 0.7985], ["Ti", 0.1995, 0.6093, 0.7912], ["O", 0.9488, 0.8123, 0.8631], ["O", 0.0413, 0.3608, 0.6656], ["O", 0.7619, 0.0182, 0.8594], ["O", 0.9567, 0.9674, 0.9606], ["O", 0.0187, 0.4982, 0.6195], ["O", 0.3762, 0.8418, 0.9134], ["Ti", 0.7092, 0.2936, 0.8388], ["Ti", 0.791, 0.6859, 0.6929], ["O", 0.942, 0.194, 0.7147], ["O", 0.0126, 0.5934, 0.8687], ["O", 0.3405, 0.6079, 0.8131], ["O", 0.1259, 0.4701, 0.9105], ["O", 0.6411, 0.0143, 0.728], ["O", 0.5626, 0.3133, 0.8502], ["O", 0.805, 0.4423, 0.8165], ["O", 0.853, 0.6642, 0.9629], ["O", 0.8158, 0.3214, 0.7457], ["O", 0.234, 0.873, 0.8677], ["Ba", 0.3868, 0.106, 0.9251], ["O", 0.9783, 0.4768, 0.9633], ["Ti", 0.3554, 0.5077, 0.942], ["Ti", 0.8543, 0.4292, 0.7787], ["Ti", 0.1617, 0.1836, 0.6368], ["O", 0.8263, 0.088, 0.7743], ["O", 0.5414, 0.0522, 0.8788], ["O", 0.3186, 0.1882, 0.6229], ["Ti", 0.7728, 0.0274, 0.8169], ["Ba", 0.3816, 0.0225, 0.8077], ["O", 0.1896, 0.6585, 0.6635], ["Ba", 0.6449, 0.7985, 0.7546], ["O", 0.2647, 0.5888, 0.7579], ["O", 0.4219, 0.0149, 0.7574], ["O", 0.3618, 0.6729, 0.9613], ["O", 0.6481, 0.6507, 0.6683]]}, "structure_after_r2scan": {"lattice_angstrom": [[9.567, 5.524, 0.0], [-9.567, 5.524, 0.0], [0.0, 0.0, 48.138]], "sites_fractional": [["Ga", 0.001, 0.5006, 0.5805], ["Ga", 0.1634, 0.8322, 0.5848], ["Ga", 0.9989, 0.001, 0.5832], ["Ga", 0.1658, 0.3356, 0.5808], ["Ga", 0.3326, 0.6662, 0.5794], ["Ga", 0.3313, 0.1689, 0.5847], ["Ga", 0.5007, 0.5028, 0.5835], ["Ga", 0.6644, 0.8317, 0.5831], ["Ga", 0.4954, 0.9973, 0.5828], ["Ga", 0.6694, 0.3314, 0.5835], ["Ga", 0.8347, 0.6654, 0.5839], ["Ga", 0.8322, 0.1654, 0.5836], ["N", 0.1656, 0.6691, 0.5687], ["N", 0.3284, 0.0011, 0.5706], ["N", 0.1667, 0.1682, 0.5693], ["N", 0.3345, 0.5, 0.5685], ["N", 0.4997, 0.8339, 0.5687], ["N", 0.5014, 0.3338, 0.5713], ["N", 0.6695, 0.6667, 0.57], ["N", 0.8315, 0.999, 0.5703], ["N", 0.6635, 0.1626, 0.5699], ["N", 0.8329, 0.4992, 0.5692], ["N", 0.9998, 0.8344, 0.5705], ["N", 0.9981, 0.3322, 0.5686], ["Ga", 0.1662, 0.6677, 0.5284], ["Ga", 0.3321, 0.0002, 0.5297], ["Ga", 0.167, 0.1665, 0.529], ["Ga", 0.3339, 0.4997, 0.5283], ["Ga", 0.5008, 0.8343, 0.5285], ["Ga", 0.5001, 0.3332, 0.5299], ["Ga", 0.6674, 0.6668, 0.5294], ["Ga", 0.8331, 0.0, 0.5294], ["Ga", 0.6663, 0.1661, 0.5293], ["Ga", 0.8327, 0.5, 0.5289], ["Ga", 0.0002, 0.8334, 0.5296], ["Ga", 0.9994, 0.3328, 0.5285], ["N", 0.0, 0.5, 0.5156], ["N", 0.1667, 0.8333, 0.5156], ["N", 0.0, 0.0, 0.5156], ["N", 0.1667, 0.3333, 0.5156], ["N", 0.3333, 0.6667, 0.5156], ["N", 0.3333, 0.1667, 0.5156], ["N", 0.5, 0.5, 0.5156], ["N", 0.6667, 0.8333, 0.5156], ["N", 0.5, 0.0, 0.5156], ["N", 0.6667, 0.3333, 0.5156], ["N", 0.8333, 0.6667, 0.5156], ["N", 0.8333, 0.1667, 0.5156], ["Ga", 0.0, 0.5, 0.475], ["Ga", 0.1667, 0.8333, 0.475], ["Ga", 0.0, 0.0, 0.475], ["Ga", 0.1667, 0.3333, 0.475], ["Ga", 0.3333, 0.6667, 0.475], ["Ga", 0.3333, 0.1667, 0.475], ["Ga", 0.5, 0.5, 0.475], ["Ga", 0.6667, 0.8333, 0.475], ["Ga", 0.5, 0.0, 0.475], ["Ga", 0.6667, 0.3333, 0.475], ["Ga", 0.8333, 0.6667, 0.475], ["Ga", 0.8333, 0.1667, 0.475], ["N", 0.1667, 0.6667, 0.4617], ["N", 0.3333, 1.0, 0.4617], ["N", 0.1667, 0.1667, 0.4617], ["N", 0.3333, 0.5, 0.4617], ["N", 0.5, 0.8333, 0.4617], ["N", 0.5, 0.3333, 0.4617], ["N", 0.6667, 0.6667, 0.4617], ["N", 0.8333, 1.0, 0.4617], ["N", 0.6667, 0.1667, 0.4617], ["N", 0.8333, 0.5, 0.4617], ["N", 0.0, 0.8333, 0.4617], ["N", 1.0, 0.3333, 0.4617], ["Ga", 0.1667, 0.6667, 0.421], ["Ga", 0.3333, 1.0, 0.421], ["Ga", 0.1667, 0.1667, 0.421], ["Ga", 0.3333, 0.5, 0.421], ["Ga", 0.5, 0.8333, 0.421], ["Ga", 0.5, 0.3333, 0.421], ["Ga", 0.6667, 0.6667, 0.421], ["Ga", 0.8333, 1.0, 0.421], ["Ga", 0.6667, 0.1667, 0.421], ["Ga", 0.8333, 0.5, 0.421], ["Ga", 0.0, 0.8333, 0.421], ["Ga", 1.0, 0.3333, 0.421], ["N", 0.0, 0.5, 0.4077], ["N", 0.1667, 0.8333, 0.4077], ["N", 0.0, 0.0, 0.4077], ["N", 0.1667, 0.3333, 0.4077], ["N", 0.3333, 0.6667, 0.4077], ["N", 0.3333, 0.1667, 0.4077], ["N", 0.5, 0.5, 0.4077], ["N", 0.6667, 0.8333, 0.4077], ["N", 0.5, 0.0, 0.4077], ["N", 0.6667, 0.3333, 0.4077], ["N", 0.8333, 0.6667, 0.4077], ["N", 0.8333, 0.1667, 0.4077], ["Ga", 0.0, 0.5, 0.367], ["Ga", 0.1667, 0.8333, 0.367], ["Ga", 0.0, 0.0, 0.367], ["Ga", 0.1667, 0.3333, 0.367], ["Ga", 0.3333, 0.6667, 0.367], ["Ga", 0.3333, 0.1667, 0.367], ["Ga", 0.5, 0.5, 0.367], ["Ga", 0.6667, 0.8333, 0.367], ["Ga", 0.5, 0.0, 0.367], ["Ga", 0.6667, 0.3333, 0.367], ["Ga", 0.8333, 0.6667, 0.367], ["Ga", 0.8333, 0.1667, 0.367], ["N", 0.1667, 0.6667, 0.3537], ["N", 0.3333, 1.0, 0.3537], ["N", 0.1667, 0.1667, 0.3537], ["N", 0.3333, 0.5, 0.3537], ["N", 0.5, 0.8333, 0.3537], ["N", 0.5, 0.3333, 0.3537], ["N", 0.6667, 0.6667, 0.3537], ["N", 0.8333, 1.0, 0.3537], ["N", 0.6667, 0.1667, 0.3537], ["N", 0.8333, 0.5, 0.3537], ["N", 0.0, 0.8333, 0.3537], ["N", 1.0, 0.3333, 0.3537], ["H", 0.3333, 1.0, 0.3326], ["H", 0.1667, 0.1667, 0.3326], ["H", 0.3333, 0.5, 0.3326], ["H", 0.5, 0.8333, 0.3326], ["H", 0.6667, 0.6667, 0.3326], ["H", 0.6667, 0.1667, 0.3326], ["H", 0.8333, 0.5, 0.3326], ["H", 0.0, 0.8333, 0.3326], ["H", 1.0, 0.3333, 0.3326], ["Ga", 0.0008, 0.499, 0.0019], ["Ga", 0.1673, 0.8371, 0.999], ["Ga", 0.9999, 0.9988, 0.9991], ["Ga", 0.1673, 0.3345, 0.9996], ["Ga", 0.3369, 0.6667, 0.0003], ["Ga", 0.333, 0.1678, 0.9982], ["Ga", 0.5001, 0.4968, 0.0014], ["Ga", 0.6687, 0.8361, 0.001], ["Ga", 0.4985, 0.9976, 1.0], ["Ga", 0.6676, 0.336, 0.9987], ["Ga", 0.836, 0.6665, 0.0004], ["Ga", 0.8372, 0.1667, 0.0006], ["N", 0.1692, 0.6689, 0.012], ["N", 0.3338, 0.9999, 0.0131], ["N", 0.1635, 0.1668, 0.0125], ["N", 0.3333, 0.4992, 0.0138], ["N", 0.5011, 0.833, 0.014], ["N", 0.5026, 0.3323, 0.0135], ["N", 0.6684, 0.6673, 0.0125], ["N", 0.8357, 0.0006, 0.0139], ["N", 0.6682, 0.1675, 0.0116], ["N", 0.8343, 0.4997, 0.0139], ["N", 0.0005, 0.8343, 0.0135], ["N", 0.0018, 0.3337, 0.014], ["Ga", 0.1675, 0.6679, 0.0535], ["Ga", 0.3332, 0.0002, 0.0534], ["Ga", 0.1661, 0.1666, 0.0532], ["Ga", 0.3328, 0.4996, 0.0541], ["Ga", 0.5001, 0.8335, 0.0542], ["Ga", 0.5002, 0.3324, 0.0537], ["Ga", 0.6671, 0.6668, 0.0537], ["Ga", 0.8344, 0.0003, 0.0541], ["Ga", 0.6667, 0.1671, 0.0532], ["Ga", 0.8328, 0.4997, 0.0541], ["Ga", 0.0003, 0.8339, 0.0538], ["Ga", 0.0007, 0.3331, 0.0542], ["N", 0.0, 0.5, 0.0672], ["N", 0.1667, 0.8333, 0.0672], ["N", 0.0, 0.0, 0.0672], ["N", 0.1667, 0.3333, 0.0672], ["N", 0.3333, 0.6667, 0.0672], ["N", 0.3333, 0.1667, 0.0672], ["N", 0.5, 0.5, 0.0672], ["N", 0.6667, 0.8333, 0.0672], ["N", 0.5, 0.0, 0.0672], ["N", 0.6667, 0.3333, 0.0672], ["N", 0.8333, 0.6667, 0.0672], ["N", 0.8333, 0.1667, 0.0672], ["Ga", 0.0, 0.5, 0.1079], ["Ga", 0.1667, 0.8333, 0.1079], ["Ga", 0.0, 0.0, 0.1079], ["Ga", 0.1667, 0.3333, 0.1079], ["Ga", 0.3333, 0.6667, 0.1079], ["Ga", 0.3333, 0.1667, 0.1079], ["Ga", 0.5, 0.5, 0.1079], ["Ga", 0.6667, 0.8333, 0.1079], ["Ga", 0.5, 0.0, 0.1079], ["Ga", 0.6667, 0.3333, 0.1079], ["Ga", 0.8333, 0.6667, 0.1079], ["Ga", 0.8333, 0.1667, 0.1079], ["N", 0.1667, 0.6667, 0.1212], ["N", 0.3333, 1.0, 0.1212], ["N", 0.1667, 0.1667, 0.1212], ["N", 0.3333, 0.5, 0.1212], ["N", 0.5, 0.8333, 0.1212], ["N", 0.5, 0.3333, 0.1212], ["N", 0.6667, 0.6667, 0.1212], ["N", 0.8333, 1.0, 0.1212], ["N", 0.6667, 0.1667, 0.1212], ["N", 0.8333, 0.5, 0.1212], ["N", 0.0, 0.8333, 0.1212], ["N", 1.0, 0.3333, 0.1212], ["Ga", 0.1667, 0.6667, 0.1619], ["Ga", 0.3333, 1.0, 0.1619], ["Ga", 0.1667, 0.1667, 0.1619], ["Ga", 0.3333, 0.5, 0.1619], ["Ga", 0.5, 0.8333, 0.1619], ["Ga", 0.5, 0.3333, 0.1619], ["Ga", 0.6667, 0.6667, 0.1619], ["Ga", 0.8333, 1.0, 0.1619], ["Ga", 0.6667, 0.1667, 0.1619], ["Ga", 0.8333, 0.5, 0.1619], ["Ga", 0.0, 0.8333, 0.1619], ["Ga", 1.0, 0.3333, 0.1619], ["N", 0.0, 0.5, 0.1752], ["N", 0.1667, 0.8333, 0.1752], ["N", 0.0, 0.0, 0.1752], ["N", 0.1667, 0.3333, 0.1752], ["N", 0.3333, 0.6667, 0.1752], ["N", 0.3333, 0.1667, 0.1752], ["N", 0.5, 0.5, 0.1752], ["N", 0.6667, 0.8333, 0.1752], ["N", 0.5, 0.0, 0.1752], ["N", 0.6667, 0.3333, 0.1752], ["N", 0.8333, 0.6667, 0.1752], ["N", 0.8333, 0.1667, 0.1752], ["Ga", 0.0, 0.5, 0.2158], ["Ga", 0.1667, 0.8333, 0.2158], ["Ga", 0.0, 0.0, 0.2158], ["Ga", 0.1667, 0.3333, 0.2158], ["Ga", 0.3333, 0.6667, 0.2158], ["Ga", 0.3333, 0.1667, 0.2158], ["Ga", 0.5, 0.5, 0.2158], ["Ga", 0.6667, 0.8333, 0.2158], ["Ga", 0.5, 0.0, 0.2158], ["Ga", 0.6667, 0.3333, 0.2158], ["Ga", 0.8333, 0.6667, 0.2158], ["Ga", 0.8333, 0.1667, 0.2158], ["N", 0.1667, 0.6667, 0.2291], ["N", 0.3333, 1.0, 0.2291], ["N", 0.1667, 0.1667, 0.2291], ["N", 0.3333, 0.5, 0.2291], ["N", 0.5, 0.8333, 0.2291], ["N", 0.5, 0.3333, 0.2291], ["N", 0.6667, 0.6667, 0.2291], ["N", 0.8333, 1.0, 0.2291], ["N", 0.6667, 0.1667, 0.2291], ["N", 0.8333, 0.5, 0.2291], ["N", 0.0, 0.8333, 0.2291], ["N", 1.0, 0.3333, 0.2291], ["H", 0.3333, 1.0, 0.2503], ["H", 0.1667, 0.1667, 0.2503], ["H", 0.3333, 0.5, 0.2503], ["H", 0.5, 0.8333, 0.2503], ["H", 0.6667, 0.6667, 0.2503], ["H", 0.6667, 0.1667, 0.2503], ["H", 0.8333, 0.5, 0.2503], ["H", 0.0, 0.8333, 0.2503], ["H", 1.0, 0.3333, 0.2503], ["O", 0.3226, 0.1693, 0.9621], ["Ti", 0.6633, 0.6868, 0.9006], ["O", 0.6684, 0.8219, 0.8109], ["O", 0.1862, 0.492, 0.708], ["O", 0.1464, 0.1999, 0.6744], ["O", 0.8263, 0.8426, 0.9158], ["O", 0.5889, 0.3716, 0.7664], ["O", 0.8199, 0.2741, 0.8687], ["O", 0.9216, 0.1546, 0.9127], ["O", 0.3426, 0.227, 0.8034], ["O", 0.4971, 0.5207, 0.6214], ["O", 0.6901, 0.1363, 0.8178], ["Ti", 0.8496, 0.4968, 0.9431], ["Ti", 0.3968, 0.8459, 0.8755], ["Ti", 0.5026, 0.7139, 0.8364], ["O", 0.1064, 0.3597, 0.8639], ["O", 0.8771, 0.1687, 0.9626], ["O", 0.4858, 0.9657, 0.962], ["Ba", 0.9933, 0.5675, 0.7156], ["Ti", 0.9957, 0.4217, 0.8836], ["O", 0.8633, 0.6596, 0.6216], ["Ti", 0.0596, 0.7614, 0.8831], ["O", 0.3816, 0.4493, 0.7701], ["Ti", 0.3358, 0.6822, 0.6928], ["O", 0.6758, 0.8706, 0.9631], ["O", 0.1421, 0.8433, 0.9611], ["Ti", 0.5668, 0.3625, 0.7283], ["Ti", 0.7896, 0.1441, 0.7435], ["Ba", 0.1172, 0.2239, 0.7842], ["O", 0.5105, 0.1933, 0.7103], ["Ti", 0.8584, 0.3451, 0.638], ["O", 0.4852, 0.8646, 0.8393], ["Ti", 0.4753, 0.3905, 0.7921], ["O", 0.3228, 0.3928, 0.9118], ["O", 0.6655, 0.9607, 0.9174], ["O", 0.7196, 0.5047, 0.7096], ["O", 0.3769, 0.4041, 0.8594], ["O", 0.1686, 0.3724, 0.9609], ["O", 0.9312, 0.5907, 0.7696], ["Ti", 0.5252, 0.6724, 0.6432], ["O", 0.699, 0.3329, 0.6215], ["O", 0.166, 0.3414, 0.6198], ["O", 0.9508, 0.6612, 0.9159], ["O", 0.5155, 0.6651, 0.9208], ["Ba", 0.5418, 0.3704, 0.6575], ["O", 0.6452, 0.5166, 0.8942], ["O", 0.3293, 0.8314, 0.709], ["O", 0.6349, 0.8089, 0.6204], ["O", 0.7789, 0.7818, 0.7237], ["O", 0.8647, 0.4812, 0.6638], ["Ti", 0.9778, 0.6581, 0.6471], ["Ba", 0.8606, 0.7099, 0.8119], ["O", 0.8786, 0.3762, 0.9177], ["Ti", 0.0826, 0.2867, 0.6985], ["O", 0.4527, 0.7912, 0.6633], ["O", 0.9465, 0.0379, 0.8197], ["Ti", 0.0025, 0.8253, 0.9397], ["Ti", 0.5572, 0.4621, 0.8581], ["O", 0.5916, 0.5194, 0.82], ["O", 0.156, 0.799, 0.6235], ["O", 0.3171, 0.657, 0.6181], ["Ti", 0.2742, 0.4639, 0.8816], ["Ti", 0.4436, 0.0106, 0.7254], ["O", 0.8445, 0.1932, 0.6211], ["Ti", 0.1731, 0.4895, 0.6452], ["O", 0.3634, 0.6532, 0.8703], ["Ti", 0.3261, 0.8062, 0.6376], ["O", 0.6955, 0.3682, 0.9604], ["Ti", 0.7284, 0.0853, 0.887], ["Ba", 0.0314, 0.064, 0.873], ["O", 0.4776, 0.4796, 0.9635], ["Ti", 0.8275, 0.9916, 0.9394], ["Ti", 0.4982, 0.8338, 0.9417], ["O", 0.9479, 0.7373, 0.6789], ["O", 0.6182, 0.6809, 0.8631], ["Ti", 0.3231, 0.4785, 0.734], ["O", 0.1107, 0.9201, 0.908], ["O", 0.4417, 0.4078, 0.7183], ["O", 0.0181, 0.0304, 0.621], ["O", 0.1727, 0.292, 0.7317], ["O", 0.4479, 0.9586, 0.6198], ["O", 0.0533, 0.4321, 0.7908], ["O", 0.3286, 0.526, 0.6626], ["Ti", 0.0, 0.3295, 0.94], ["O", 0.4505, 0.6488, 0.714], ["O", 0.2125, 0.7494, 0.7994], ["Ti", 0.2267, 0.6058, 0.7911], ["O", 0.9644, 0.7992, 0.8596], ["O", 0.0212, 0.3583, 0.6652], ["O", 0.7703, 0.0057, 0.8594], ["O", 0.9632, 0.9625, 0.9603], ["O", 0.0083, 0.4944, 0.6196], ["O", 0.3839, 0.8299, 0.9135], ["Ti", 0.716, 0.2806, 0.8393], ["Ti", 0.7716, 0.6852, 0.6954], ["O", 0.9094, 0.1827, 0.714], ["O", 0.0308, 0.5817, 0.87], ["O", 0.3686, 0.6041, 0.8128], ["O", 0.1341, 0.4593, 0.9115], ["O", 0.6128, 0.0143, 0.7333], ["O", 0.5705, 0.3005, 0.8512], ["O", 0.8136, 0.4347, 0.8179], ["O", 0.8577, 0.6569, 0.9622], ["O", 0.8119, 0.3134, 0.752], ["O", 0.2496, 0.8623, 0.8673], ["Ba", 0.386, 0.0861, 0.9249], ["O", 0.982, 0.4712, 0.9632], ["Ti", 0.3608, 0.4995, 0.9431], ["Ti", 0.8892, 0.4311, 0.7831], ["Ti", 0.1552, 0.1804, 0.6366], ["O", 0.8146, 0.0663, 0.7746], ["O", 0.5519, 0.0427, 0.8796], ["O", 0.3158, 0.19, 0.6233], ["Ti", 0.7752, 0.0096, 0.8175], ["Ba", 0.3808, 0.0049, 0.81], ["O", 0.1732, 0.6533, 0.6637], ["Ba", 0.5953, 0.787, 0.756], ["O", 0.2932, 0.6145, 0.7565], ["O", 0.377, 0.0106, 0.7568], ["O", 0.3685, 0.6674, 0.9619], ["O", 0.6367, 0.6523, 0.6689]]}, "definitions": "The barrier for holes is the channel's valence edge less the insulator's, and that for electrons is the insulator's conduction edge less the channel's. By our own rule, the glass's valence edge passes over one filled level for every 20 anions, which in oxides usually puts it 0.2 to 0.7 eV under the highest, and with nitrogen can put it further. Its conduction edge passes over up to as many empty levels that are spread over fewer than ten atoms.", "run_times": ["r²SCAN and HSE06 on the channel's crystal (4 atoms): 11 s on 16 vCPUs (Intel Xeon).", "melt, quench and vibrations of the glass with PET-MAD, 6 runs (98 atoms): 1,739 to 1,841 s each on 4 vCPUs (AMD EPYC).", "r²SCAN relaxation of the glass in the DFT code, 6 runs (98 atoms): 158 to 396 s each on 16 vCPUs (AMD EPYC).", "levels of the glass in the DFT code, once with HSE06 and twice with dielectric-dependent PBE0, 6 runs (98 atoms): 265 to 451 s each on 16 vCPUs (AMD EPYC, Intel Xeon).", "melt and quench of the insulator on the channel with PET-MAD, 10 runs (289 atoms): 745 to 2,217 s each on 16 vCPUs (AMD EPYC, Intel Xeon).", "r²SCAN relaxation of the stack in the DFT code, 10 runs (379 atoms): 471 to 1,445 s each on 16 vCPUs (AMD EPYC)."]}